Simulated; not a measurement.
{"material": "amorphous SiO₂/largely crystalline HfO₂ with an oxide layer of 75% Nb and 25% Th", "family": "dipole layers between amorphous silica and largely crystalline hafnia", "design": {"dopant": "Nb", "codopant": "Th", "share": 25}, "added_cations_1e14_per_cm2": {"Nb": 5.44, "Th": 1.81}, "method": "Learned potentials made this structure. NEP89 quenched the two films, and PET-MAD relaxed them, and then, with every mass set to 25 u, melted the middle of the stack at 5000 K, held it at 3200 K for 4.5 ps, cooled it to 1400 K in 9 ps and then to 100 K, and relaxed it. r²SCAN at 500 eV (PAW, Γ point, dipole correction) then relaxed it for up to 12 steps, towards 0.12 eV/Å. Atoms tagged 0 stayed where the potentials put them, and those tagged 2 moved as one body. The undoped stacks' and crystalline oxides' values were calculated beforehand in the DFT code, with the same PAW files. A threshold shift is the vacuum step of a blank, which is the same stack with a layer of HfO₂, less this stack's.", "check_against_measurements": "This method missed its check: for six elements, differences between mean shifts were 0.32 V off, where 0.25 was allowed and predicting no change gives 0.44. That supports a large change's direction, and not its size. The other quantities are unchecked. No measured shift was compared for Nb. No measured shift was compared for Th.", "limits": "There is no silicon channel, gate metal or fixed charge, and the layer was put at the interface by hand. The potentials have no explicit long-range electrostatics. PET-MAD's energies favour large dipoles more than r²SCAN's do, so it probably exaggerates differences between layers. The slab's free faces can set its gap. The melt's height is fixed by an assumed volume for each oxide, which the added thickness mostly repeats.", "note": "This is one small glass. Its step scatters from glass to glass by 0.6 to 1.2 V, depending on the layer, so only the mean of many is a prediction. A state's shares are as the DFT code divides it among the atoms, and another division would give other shares.", "zero_of_the_shifts": "The blank only adds HfO₂ to HfO₂, which should shift nothing, yet its vacuum step lies 0.26 ± 0.05 V from that of the stack with no layer, for an unknown cause. So the zero of these shifts is unsure by about that much, and those from the blank were mostly more negative than the measured ones. This layer's mean shift is negative from the blank and positive from the stack with no layer, so the calculation doesn't show which way it moves a threshold.", "threshold_shift_of_all_cells_V": {"mean": -0.131, "standard_error": 0.058, "cells": 126, "mean_from_the_stack_with_no_layer": 0.15}, "r2SCAN": {"vacuum_step_hafnia_less_silica_eV": -0.743, "slab_gap_eV": 3.475, "highest_filled_state_shares": {"O": 0.95, "Si": 0.0, "Hf": 0.05, "Nb": 0.0, "Th": 0.0}, "lowest_empty_state_shares": {"O": 0.32, "Si": 0.0, "Hf": 0.08, "Nb": 0.6, "Th": 0.0}, "threshold_shift_V": 0.009, "largest_force_left_eV_per_angstrom": 0.09, "dopants": {"Nb": {"effective_coordination_number": 4.78, "oxygen_bond_angstrom": 1.928, "share_of_its_oxygens_on_Si": 0.15, "share_of_its_oxygens_on_Hf": 0.56}, "Th": {"effective_coordination_number": 5.99, "oxygen_bond_angstrom": 2.363, "share_of_its_oxygens_on_Si": 0.46, "share_of_its_oxygens_on_Hf": 0.31}}, "Si_O_Si_bridges": 45, "oxygens_on_one_Si": 6, "O_O_bonds": 0}, "structure_from_the_learned_potentials": {"cell_angstrom": [10.5, 10.5, 30.0], "elements": "O O Si O O O O O O O Si O O O Si Si O O Si Si O O Si Si O O Si O Si Si O Si Si Si Si Si O Si Si O Si O Si O O O O O Si O O O O O O Si O O O O O O O Si O O Si O O O O O O Hf Hf Hf O O O Hf O O O O O Hf O O O Hf Hf Hf O O O Hf O O O O O Hf O O O O O O O Hf O O O O Hf O Hf O O Hf Hf O O O Hf O O O O O Hf O Hf Hf Hf Hf O Hf O O O Hf O Hf O Nb O O O Nb O O O Th Th Nb O O O Nb O O O O O O O O O Nb Nb", "tags": "101000101101001011110110100000111000111111111010111100001000001000010111221122212111221111121222212112122121221211111212211122222221111211122221111111111111111111111111111", "positions_angstrom": [[8.456, 8.795, 10.182], [10.096, 2.97, 6.222], [1.059, 9.819, 11.463], [10.276, 7.886, 8.346], [8.275, 9.634, 7.702], [0.673, 5.413, 7.464], [8.282, 5.027, 10.481], [6.567, 9.819, 5.557], [1.266, 6.194, 9.854], [1.04, 0.653, 12.342], [7.968, 6.648, 6.571], [5.443, 4.534, 13.985], [10.433, 0.871, 7.767], [6.603, 4.826, 8.563], [3.59, 8.92, 12.899], [10.237, 1.318, 6.212], [6.007, 0.984, 11.346], [1.248, 3.21, 13.496], [7.509, 1.577, 11.677], [2.386, 5.441, 10.754], [8.426, 7.992, 5.715], [3.422, 1.348, 10.915], [5.846, 3.624, 12.728], [3.906, 7.888, 8.121], [3.758, 6.233, 10.827], [9.047, 0.356, 5.588], [1.273, 0.52, 8.598], [5.052, 3.951, 6.742], [8.095, 9.594, 6.089], [8.754, 8.41, 8.654], [5.875, 4.269, 11.225], [4.824, 7.416, 10.767], [3.093, 2.474, 9.801], [2.573, 0.771, 6.058], [4.541, 2.48, 7.192], [5.128, 10.182, 6.222], [2.327, 8.887, 11.823], [0.532, 4.435, 12.708], [8.663, 9.185, 11.739], [4.858, 8.192, 12.176], [6.717, 5.213, 10.16], [1.695, 2.115, 15.62], [4.544, 1.143, 12.043], [2.778, 3.957, 10.288], [1.843, 5.385, 12.271], [2.347, 10.496, 7.494], [7.19, 2.689, 12.848], [4.578, 6.407, 7.972], [9.194, 3.706, 10.212], [10.375, 3.832, 11.318], [6.254, 6.738, 10.459], [8.289, 2.365, 10.488], [7.896, 7.128, 8.14], [5.435, 1.147, 6.904], [3.135, 2.264, 6.396], [9.962, 4.317, 7.184], [8.389, 0.259, 11.99], [4.354, 2.448, 8.799], [2.32, 7.533, 7.882], [6.473, 6.124, 6.214], [8.878, 5.3, 6.461], [1.109, 0.936, 5.377], [4.3, 8.423, 9.602], [0.96, 6.769, 8.358], [9.624, 3.639, 8.631], [4.681, 8.892, 7.108], [5.628, 5.337, 7.365], [1.737, 1.966, 9.123], [3.78, 10.468, 5.298], [10.276, 8.905, 12.014], [4.072, 10.478, 13.056], [0.986, 10.046, 9.857], [5.803, 5.728, 22.691], [7.058, 2.226, 24.272], [8.747, 4.136, 18.809], [5.938, 2.117, 20.59], [8.526, 5.73, 22.878], [5.804, 2.226, 22.69], [5.766, 0.477, 24.647], [1.142, 5.54, 17.178], [5.764, 7.482, 24.647], [9.891, 7.468, 20.982], [2.03, 8.864, 18.813], [1.926, 5.563, 15.258], [0.511, 3.978, 24.639], [9.643, 7.478, 23.165], [4.508, 2.225, 19.089], [4.982, 4.189, 16.385], [6.922, 8.7, 18.539], [3.38, 0.456, 19.018], [0.732, 9.462, 17.175], [7.06, 9.224, 24.272], [9.501, 1.576, 14.275], [3.279, 2.229, 22.887], [5.807, 9.223, 22.689], [9.641, 3.978, 23.164], [0.512, 0.477, 24.64], [7.529, 5.864, 19.097], [8.528, 9.227, 22.879], [4.746, 3.988, 21.036], [7.756, 4.086, 17.013], [4.39, 7.481, 23.177], [7.209, 7.624, 20.872], [8.208, 7.476, 24.695], [2.953, 3.978, 24.699], [9.976, 9.011, 18.802], [5.765, 3.98, 24.648], [2.073, 0.443, 17.465], [8.206, 3.978, 24.691], [1.803, 9.227, 24.272], [1.961, 4.046, 20.72], [0.511, 7.478, 24.64], [2.117, 5.908, 18.927], [2.593, 4.044, 17.277], [6.069, 5.655, 20.541], [7.176, 3.654, 20.074], [0.599, 2.14, 20.604], [0.554, 5.722, 22.683], [9.143, 8.01, 15.196], [1.804, 5.726, 24.271], [7.06, 5.728, 24.272], [10.038, 5.854, 18.836], [1.943, 0.388, 20.505], [4.656, 7.324, 21.014], [9.642, 0.479, 23.166], [3.276, 9.23, 22.886], [2.952, 0.479, 24.702], [3.277, 5.73, 22.885], [0.551, 2.226, 22.685], [8.208, 0.477, 24.694], [4.392, 0.479, 23.178], [10.012, 0.438, 21.078], [8.546, 7.561, 19.372], [0.718, 9.248, 20.521], [6.084, 9.363, 20.608], [4.393, 3.98, 23.175], [4.58, 5.7, 19.169], [3.371, 3.974, 19.278], [4.786, 10.439, 17.333], [0.553, 9.223, 22.684], [8.524, 2.227, 22.878], [1.805, 2.228, 24.271], [2.951, 7.478, 24.7], [0.75, 5.714, 20.599], [3.026, 8.144, 14.16], [5.509, 8.792, 17.183], [10.447, 3.93, 17.079], [4.067, 7.635, 17.499], [6.235, 8.913, 15.384], [3.428, 7.448, 19.454], [9.89, 2.406, 18.999], [4.631, 0.498, 21.084], [0.827, 9.857, 15.004], [0.848, 7.436, 14.226], [3.22, 3.811, 15.029], [7.507, 7.664, 14.589], [7.794, 8.317, 12.773], [9.889, 4.091, 20.964], [1.935, 2.311, 18.985], [0.766, 2.145, 17.393], [4.559, 2.557, 12.881], [7.538, 5.821, 14.315], [6.557, 6.711, 16.454], [4.437, 9.181, 19.436], [10.156, 0.753, 16.994], [10.232, 5.558, 13.532], [1.999, 7.473, 20.848], [7.086, 0.516, 20.329], [0.826, 7.49, 16.558], [0.65, 1.168, 14.186], [6.586, 4.974, 15.876]]}, "structure_after_r2SCAN": {"cell_angstrom": [10.5, 10.5, 30.0], "elements": "O O Si O O O O O O O Si O O O Si Si O O Si Si O O Si Si O O Si O Si Si O Si Si Si Si Si O Si Si O Si O Si O O O O O Si O O O O O O Si O O O O O O O Si O O Si O O O O O O Hf Hf Hf O O O Hf O O O O O Hf O O O Hf Hf Hf O O O Hf O O O O O Hf O O O O O O O Hf O O O O Hf O Hf O O Hf Hf O O O Hf O O O O O Hf O Hf Hf Hf Hf O Hf O O O Hf O Hf O Nb O O O Nb O O O Th Th Nb O O O Nb O O O O O O O O O Nb Nb", "tags": "101000101101001011110110100000111000111111111010111100001000001000010111221122212111221111121222212112122121221211111212211122222221111211122221111111111111111111111111111", "positions_angstrom": [[8.477, 8.816, 10.171], [10.096, 2.97, 6.222], [1.104, 9.85, 11.46], [10.276, 7.886, 8.346], [8.275, 9.634, 7.702], [0.673, 5.413, 7.464], [8.331, 5.072, 10.45], [6.567, 9.819, 5.557], [1.292, 6.224, 9.856], [1.056, 0.717, 12.272], [7.968, 6.648, 6.571], [5.614, 4.602, 13.953], [10.433, 0.871, 7.767], [6.603, 4.826, 8.563], [3.702, 8.986, 12.902], [10.237, 1.318, 6.212], [6.07, 1.03, 11.334], [1.327, 3.238, 13.414], [7.584, 1.592, 11.665], [2.441, 5.48, 10.725], [8.426, 7.992, 5.715], [3.468, 1.43, 10.954], [5.978, 3.667, 12.71], [3.906, 7.888, 8.121], [3.81, 6.273, 10.825], [9.047, 0.356, 5.588], [1.273, 0.52, 8.598], [5.052, 3.951, 6.742], [8.095, 9.594, 6.089], [8.754, 8.41, 8.654], [5.947, 4.3, 11.209], [4.873, 7.459, 10.742], [3.099, 2.497, 9.802], [2.573, 0.771, 6.058], [4.541, 2.48, 7.192], [5.128, 10.182, 6.222], [2.367, 8.93, 11.902], [0.596, 4.476, 12.679], [8.722, 9.198, 11.722], [4.94, 8.282, 12.116], [6.764, 5.251, 10.14], [1.89, 2.201, 15.501], [4.62, 1.213, 12.043], [2.81, 4.005, 10.224], [1.923, 5.415, 12.245], [2.347, 10.496, 7.494], [7.299, 2.714, 12.834], [4.578, 6.407, 7.972], [9.229, 3.737, 10.211], [10.426, 3.885, 11.289], [6.296, 6.777, 10.42], [8.342, 2.39, 10.477], [7.896, 7.128, 8.14], [5.435, 1.147, 6.904], [3.135, 2.264, 6.396], [9.962, 4.317, 7.184], [8.455, 0.274, 11.97], [4.354, 2.448, 8.799], [2.32, 7.533, 7.882], [6.473, 6.124, 6.214], [8.878, 5.3, 6.461], [1.109, 0.936, 5.377], [4.311, 8.451, 9.583], [0.96, 6.769, 8.358], [9.624, 3.639, 8.631], [4.681, 8.892, 7.108], [5.628, 5.337, 7.365], [1.742, 1.958, 9.147], [3.78, 10.468, 5.298], [10.333, 8.917, 11.982], [4.156, 10.549, 13.058], [1.044, 10.018, 9.845], [6.134, 5.852, 22.558], [7.388, 2.35, 24.139], [9.029, 4.25, 18.687], [6.231, 2.244, 20.454], [8.857, 5.855, 22.744], [6.134, 2.351, 22.557], [6.096, 0.602, 24.514], [1.35, 5.66, 17.093], [6.095, 7.607, 24.513], [10.198, 7.587, 20.852], [2.325, 8.987, 18.688], [2.084, 5.636, 15.162], [0.842, 4.103, 24.506], [9.973, 7.603, 23.032], [4.791, 2.352, 18.96], [5.147, 4.295, 16.36], [7.202, 8.826, 18.419], [3.67, 0.579, 18.887], [1.008, 9.584, 17.052], [7.391, 9.349, 24.139], [9.595, 1.616, 14.268], [3.609, 2.354, 22.753], [6.137, 9.348, 22.556], [9.971, 4.103, 23.031], [0.842, 0.602, 24.506], [7.831, 5.986, 18.985], [8.858, 9.352, 22.745], [5.042, 4.113, 20.9], [7.95, 4.162, 16.946], [4.721, 7.606, 23.044], [7.52, 7.764, 20.755], [8.538, 7.601, 24.562], [3.283, 4.103, 24.566], [10.263, 9.126, 18.676], [6.095, 4.105, 24.514], [2.345, 0.573, 17.346], [8.536, 4.103, 24.558], [2.133, 9.352, 24.139], [2.28, 4.19, 20.586], [0.841, 7.603, 24.506], [2.413, 6.032, 18.786], [2.748, 4.091, 17.172], [6.364, 5.776, 20.41], [7.467, 3.779, 19.963], [0.89, 2.244, 20.482], [0.884, 5.847, 22.55], [9.334, 8.078, 15.097], [2.135, 5.851, 24.138], [7.39, 5.853, 24.139], [10.33, 5.969, 18.707], [2.242, 0.492, 20.393], [4.967, 7.445, 20.877], [9.972, 0.604, 23.033], [3.606, 9.355, 22.753], [3.282, 0.604, 24.568], [3.607, 5.854, 22.752], [0.881, 2.351, 22.551], [8.538, 0.602, 24.561], [4.722, 0.604, 23.044], [10.312, 0.554, 20.942], [8.83, 7.69, 19.253], [1.016, 9.365, 20.389], [6.393, 9.498, 20.47], [4.723, 4.105, 23.042], [4.876, 5.822, 19.035], [3.663, 4.098, 19.14], [5.029, 10.586, 17.213], [0.883, 9.348, 22.551], [8.854, 2.352, 22.745], [2.135, 2.352, 24.138], [3.281, 7.603, 24.566], [1.053, 5.838, 20.472], [3.227, 8.174, 14.17], [5.758, 8.936, 17.09], [10.65, 4.04, 16.966], [4.313, 7.77, 17.374], [6.458, 9.029, 15.305], [3.725, 7.569, 19.323], [10.175, 2.52, 18.892], [4.939, 0.619, 20.946], [1.024, 9.931, 14.902], [1.026, 7.484, 14.145], [3.393, 3.9, 14.949], [7.683, 7.699, 14.567], [7.857, 8.311, 12.728], [10.2, 4.219, 20.836], [2.222, 2.411, 18.892], [1.034, 2.275, 17.307], [4.678, 2.62, 12.886], [7.722, 5.845, 14.294], [6.762, 6.811, 16.387], [4.738, 9.295, 19.307], [10.432, 0.873, 16.888], [10.323, 5.618, 13.493], [2.306, 7.594, 20.72], [7.381, 0.653, 20.177], [1.032, 7.595, 16.457], [0.75, 1.258, 14.133], [6.763, 5.047, 15.838]]}, "run_times": ["melt and quench of 2 cells with the learned potential PET-MAD, 64 runs (171 atoms): 2,318 to 5,538 s each on 4 vCPUs (AMD EPYC, Intel Xeon).", "r²SCAN relaxation, 128 runs (171 atoms): 137 to 704 s each on 16 vCPUs (AMD EPYC, Intel Xeon).", "HSE06 single point, 4 runs (171 atoms): 494 to 1,164 s each on 16 vCPUs (AMD EPYC, Intel Xeon)."]}